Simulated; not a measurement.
{"formula": "ZnGaAlTe4", "space_group": "I-4", "property": "spin–orbit splittings at the band edges", "method": {"name": "r²SCAN with spin–orbit coupling", "program": "dft", "known_error": "In our tests on 11 semiconductors with no atom heavier than tellurium, r²SCAN's split-off energies were typically 5% under the measured ones (in Carrier and Wei, arXiv:cond-mat/0403409), while its gaps are usually too narrow, and its spin splittings have had only one test against measurement (Sakano et al., arXiv:1205.3005)."}, "notes": ["The bands, and so the gap, were made self-consistent with spin–orbit coupling, with no atom moved.", "Coordinates of k are in the reciprocal axes of the conventional cell.", "The remaining notes are on the crystal's structure and ground state.", "The gap in r²SCAN+rVV10 is typically 20 to 30% too narrow, by our tests.", "With spin–orbit coupling a gap in r²SCAN+rVV10 is usually too narrow, so it needn't be nearer the real one than the gap without."], "structure": {"cell": {"a": 5.988, "c": 11.8}, "sites": [["Zn", "2a", 0, 0, 0], ["Ga", "2b", 0, 0, 0.5], ["Al", "2c", 0, 0.5, 0.25], ["Te", "8g", 0.2336, 0.2634, 0.6335]], "relaxed_in": "r²SCAN+rVV10", "starting_structure": "a calculated one, made by putting other elements into a structure from the Materials Project or the Crystallography Open Database and relaxing it with the learned potential PET-OMat"}, "values": {"r²SCAN_gap_without_the_coupling_eV": 1.38, "r²SCAN_gap_with_the_coupling_eV": 1.12, "valence_top_at": "Γ", "conduction_bottom_at": "zone-boundary point k = (0, 0, 1)", "valence_split_off_energy_eV": 0.83, "valence_spin_splitting_meV": 0, "valence_spin_splitting_coefficient_α_eV_Å": 0.05, "conduction_spin_splitting_meV": 0, "conduction_spin_splitting_coefficient_α_eV_Å": 0.12}, "ground_state": {"method": "r²SCAN+rVV10", "program": "dft", "energy_above_hull_meV_per_atom": 1, "magnetic_order": "none"}, "notes_on_the_results": {"notes": ["Without the coupling, the valence edge at Γ has three levels within 124 meV. With it, the second pair of levels there lies 92 meV lower than the first, and the third 880 meV lower. That fits one threefold level which the crystal field has split, with a split-off energy of 827 meV, though the levels' orbitals weren't examined.", "Without the coupling, the conduction edge isn't a threefold level that lies clear of the other bands, so it gets no split-off energy.", "Spins at the valence edge: the band's two branches lie within 1 meV of each other. Near Γ they part by 2αk, with a linear coefficient α of 0.05 eV Å across [0 0 1] and next to nothing along it. The two branches carry next to no spin.", "Spins at the conduction edge: the band's two branches lie within 1 meV of each other. Near the zone-boundary point k = (0, 0, 1) they part by 2αk, with a linear coefficient α of 0.12 eV Å across [0 0 1] and next to nothing along it. The spins turn the opposite way to k as k goes round the point, in Dresselhaus's pattern. Their component along any one axis makes up at most 50% of their squared length, with each direction of k weighted by its splitting squared. Rashba's pattern makes up 0% of the spins' squared length, with the same weights."]}, "run_times": {"this_property": ["r²SCAN single point, 2 runs (7 atoms): 13 s (4×4×4 k-mesh) and 16 s (200 k-points) on 4 vCPUs (AMD EPYC).", "r²SCAN single point with band energies, 2 runs (7 atoms, 4×4×4 k-mesh): 14 s (bands at 27 k-points) and 22 s (bands at 62 k-points) on 4 vCPUs (AMD EPYC).", "r²SCAN+SOC single point with band energies (7 atoms, 4×4×4 k-mesh, with a search for the band edges over many further k-points): 24 s on 16 vCPUs (AMD EPYC).", "Together these used 11 vCPU-minutes."]}}